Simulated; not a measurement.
{"formula": "Ca2FeIr3Si4", "space_group": "P-4m2", "property": "relaxed structure and formation energy", "method": {"name": "r²SCAN", "program": "dft", "known_error": "On magnetic metals in our tests, it missed measured formation enthalpies by 0.08 eV per atom and volumes by 2% on average. Its competing phases and elements may have used any of our builds. Put on one zero, their energies agreed within 0.13 meV per atom in nine of ten, but about one magnetic run in fifty ended in another state."}, "notes": ["A learned potential took the relaxation's first steps, and DFT finished it. No distortion of lower symmetry was looked for, except any that an order of spins or orbitals brings, so the crystal may be unstable against one.", "The values with spin–orbit coupling rest on a further run, with no atom moved and the spins started along c. All the others leave it out.", "The hull is built from a list of measured and predicted phases of these elements, in the same method. Most of those were relaxed by a learned potential and then loosely by DFT, which in a few left the potential's cell as it was.", "In our tests the cohesive energies of 22 transition metals missed by 0.4 eV per atom on average, and a compound carries its elements' errors in proportion.", "The states at the Fermi level are averaged over about 0.1 eV.", "A label such as Ir1 counts that element's sites, in the structure's order.", "Our list of phases has no other structure of this formula, so none was compared.", "r²SCAN puts the magnetic metals Cr, Fe and Co too low in energy beside many of their compounds, so one that has been made can seem unstable, most of all where that element is among its competing phases. In our tests, the formation energies of CoSb, Co₂P, Zr₂Co, HfCo₂, FeGe, FeSi and Cr₃Si lay about 0.1 to 0.2 eV per atom above measured ones, but those of Pt's alloys with Cr or Fe (CrPt₃, FePt, FePt₃ and Fe₃Pt) lay about as far below.", "r²SCAN can give a metal moments that are too large, or that the real one lacks, and can choose the wrong order."], "caution": "Some of these results are doubtful; see the notes after them.", "structure": {"cell": {"a": 4.076, "c": 9.97}, "sites": [["Ca", "2g", 0, 0.5, 0.2486], ["Fe", "1a", 0, 0, 0], ["Ir", "1b", 0.5, 0.5, 0], ["Ir", "2g", 0, 0.5, 0.6285], ["Si", "1c", 0.5, 0.5, 0.5], ["Si", "1d", 0, 0, 0.5], ["Si", "2g", 0, 0.5, 0.8756]], "relaxed_in": "r²SCAN", "before_relaxation": {"source": "a calculated one from the Alexandria database", "space_group": "P-4m2", "cell": {"a": 4.127, "c": 9.817}, "sites": [["Ca", "2g", 0, 0.5, 0.2442], ["Fe", "1a", 0, 0, 0], ["Ir", "1b", 0.5, 0.5, 0], ["Ir", "2g", 0, 0.5, 0.6295], ["Si", "1c", 0.5, 0.5, 0.5], ["Si", "1d", 0, 0, 0.5], ["Si", "2g", 0, 0.5, 0.8815]]}}, "values": {"formation_energy_eV_per_atom": -0.782, "energy_above_hull_meV_per_atom": 81, "cohesive_energy_eV_per_atom": 5.67, "band_gap_eV": 0.0, "states_at_fermi_level_per_eV_per_atom": 0.53, "unenhanced_sommerfeld_coefficient_mJ_per_K2_per_mol_of_atoms": 1.25, "density_g_per_cm3": 8.27, "volume_Å3_per_atom": 16.56, "magnetic_order": "antiferromagnetic", "kind_of_order_is_decided_in_this_method": true, "net_moment_μB_per_formula_unit": 0.0, "formation_energy_with_spin_orbit_eV_per_atom": -0.774, "band_gap_with_spin_orbit_eV": 0.0, "states_at_fermi_level_with_spin_orbit_per_eV_per_atom": 0.53, "dimensions_of_bonding": 3, "is_polar": false, "nearest_neighbours_Å": {"Fe–Si": 2.39, "Ir–Si": 2.39, "Ca–Ir": 3.13}, "neighbours": {"Ca": "6 Ir (4 at 3.13 and 2 at 3.21 Å), 8 Si (4 at 3.14 and 4 at 3.23 Å) and 2 Fe at 3.21 Å [1 more Si at 3.72 Å]", "Fe": "4 Si at 2.39 Å, 4 Ir at 2.88 Å and 4 Ca at 3.21 Å", "Ir1": "4 Si at 2.39 Å, 4 Fe at 2.88 Å and 4 Ca at 3.21 Å", "Ir2": "5 Si (4 at 2.41 and 1 at 2.46 Å) and 4 Ca at 3.13 Å", "Si1 and Si2": "4 Ir at 2.41 Å, 4 Si at 2.88 Å and 4 Ca at 3.23 Å", "Si3": "2 Fe at 2.39 Å, 3 Ir (2 at 2.39 and 1 at 2.46 Å) and 4 Ca at 3.14 Å [1 more Ca at 3.72 Å]"}, "shortest_distances_of_other_pairs_Å": {"Ir–Ir": 3.86}, "lowest_mixture_of_other_formulas": [{"formula": "CaIr2Si2", "space_group": "I4/mmm", "share_of_atoms": 0.75, "formation_energy_eV_per_atom": -1.022, "structure_is_by_analogy": true}, {"formula": "CaSi", "space_group": "Cmcm", "share_of_atoms": 0.1, "formation_energy_eV_per_atom": -0.609, "structure_is_from": "the Materials Project"}, {"formula": "Fe3Si", "space_group": "Pm-3n", "share_of_atoms": 0.1, "formation_energy_eV_per_atom": -0.217, "structure_is_from": "our own calculations"}, {"formula": "FeSi", "space_group": "P2_13", "share_of_atoms": 0.05, "formation_energy_eV_per_atom": -0.276, "structure_is_from": "the Materials Project"}], "energy_above_that_mixture_meV_per_atom": 81}, "notes_on_the_results": {"notes": ["The formation energy is relative to fcc Ca, ferromagnetic bcc Fe, fcc Ir and diamond Si.", "The Fe₃Si in the mixture lies 15 meV per atom below a measured form, which is in space group Fm-3m (COD 9015475).", "In its magnetic order, a distortion strains the crystal by up to 0.6% and shifts atoms by up to 0.02 Å, which is averaged out in the structure that is given."]}, "run_times": {"relaxation_and_ground_state": ["The learned potential PET-OMat, first guess at the structure, which DFT may not use (10 atoms): 8 s on 4 vCPUs (AMD EPYC).", "r²SCAN single point, 18 runs: from 12 s (10 atoms, 196 k-points, light settings) to 59 s (20 atoms, 98 k-points, spin-polarised, light settings) on 4 vCPUs (AMD EPYC), summing to 9.3 min.", "r²SCAN single point, 15 runs (spin-polarised): from 16 s (20 atoms, 108 k-points, light settings) to 52 s (20 atoms, 280 k-points) on 16 vCPUs, summing to 6.4 min.", "r²SCAN relaxation, 7 runs: from 10 s (10 atoms, 256 k-points, 5 steps) to 90 s (20 atoms, 126 k-points, spin-polarised, 9 steps) on 16 vCPUs (AMD EPYC), summing to 4.2 min.", "r²SCAN single point with band energies (20 atoms, 280 k-points, bands at 156 k-points, spin-polarised): 2.2 min on 16 vCPUs (AMD EPYC).", "r²SCAN single point with density of states (20 atoms, 72 k-points, 576-point k-mesh for the density of states, spin-polarised): 60 s on 16 vCPUs (AMD EPYC).", "r²SCAN+SOC single point with density of states (20 atoms, 72 k-points, 576-point k-mesh for the density of states): 2.7 min on 16 vCPUs (AMD EPYC).", "Together these used 5.0 vCPU-hours."]}}